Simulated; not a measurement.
{"formula": "Cs2U(BO3)2", "space_group": "R-3m", "property": "electric field gradients and quadrupole couplings", "method": {"name": "r²SCAN+U (U = 1 eV on uranium)", "program": "dft", "known_error": "In our tests on 74 crystals, none a known magnet or with a U, 83 quadrupole couplings lay typically 10% from the measured ones, but small ones can be far off, and in four salts with nearly degenerate d orbitals Fe's Mössbauer splittings were mostly 1.6 to 3 times too large."}, "notes": ["The gradients are for atoms at rest. Vzz is the tensor's principal value of largest size. A coupling is the size of eQVzz/h, for the isotope's tabulated quadrupole moment Q (Stone, IAEA, INDC(NDS)-0833, 2021).", "Spin–orbit coupling is left out, which can move the gradients at and beside U. In our tests it moved some heavy elements' by next to nothing, and Bi's in Bi₂Se₃ by over half.", "The remaining notes are on the crystal's structure and ground state.", "The ground state's moments on uranium are the spins alone, without the orbital moments that spin–orbit coupling brings. The real moments on uranium, and their order, may be quite different, or they may vanish.", "In our tests on UO₂, CeO₂ and CeF₃, the gap in r²SCAN+U was about 1 to 3 eV too narrow (against the measured gaps in Chen and Kaltsoyannis, J. Phys. Chem. C 126, 11426, 2022; Lukens et al., Chemical Science, 2023; and Itoh et al., Journal of Luminescence, 2009).", "r²SCAN+U can choose the wrong magnetic order, or give one to a crystal that really has none."], "caution": "Some of these results are doubtful; see the notes after them.", "structure": {"cell": {"a": 5.62, "c": 20.441}, "sites": [["Cs", "6c", 0, 0, 0.212], ["U", "3a", 0, 0, 0], ["B", "6c", 0, 0, 0.3958], ["O", "18h", 0.1421, 0.8579, 0.6034]], "relaxed_in": "r²SCAN+U (U = 1 eV on uranium)", "starting_structure": "a calculated one from the Alexandria database"}, "values": {"sites": {"Cs": {"Vzz_1e21_V_per_m2": 7.15, "asymmetry": 0.0, "isotope": "133Cs", "quadrupole_coupling_size_MHz": 0.593, "highest_NQR_line_MHz": 0.127}, "U": {"Vzz_1e21_V_per_m2": null}, "B": {"Vzz_1e21_V_per_m2": 2.64, "asymmetry": 0.0, "Vzz_axis": "along c", "isotope": "11B", "quadrupole_coupling_size_MHz": 2.59, "highest_NQR_line_MHz": 1.3}, "O": {"Vzz_1e21_V_per_m2": -6.29, "asymmetry": 0.71, "isotope": "17O", "quadrupole_coupling_size_MHz": 3.89, "highest_NQR_line_MHz": 1.08}}}, "ground_state": {"method": "r²SCAN+U", "program": "dft", "energy_above_hull_meV_per_atom": 17, "magnetic_order": "ferromagnetic", "kind_of_order_is_decided_in_this_method": false}, "notes_on_the_results": {"notes": ["In 10²¹ V/m², Vzz comes out as +11.1 (asymmetry 0.87) at U. That isn't given as a value, since the f shell may be partly filled, and this calculation can't be relied on for which of its orbitals are filled.", "By Löwdin's projections, B's p orbital along the axis of Vzz holds 0.53 electrons, and the two across it 0.64 each on average. These counts move charge from anions to cations, so they compare only between sites with like neighbours, and to about 0.03 electron. In our tests an imbalance of under 0.2 electron followed the gradient poorly.", "The gradients are those of the magnetic state, whose order, uneven filling of the orbitals or slight distortion can give a site a gradient or an asymmetry that the structure's symmetry forbids. Where it makes a site's atoms differ, the largest is given. Vzz runs from −6.29 to −6.02 at O. An NQR line leaves out the hyperfine field of that order, which would split it.", "Where the asymmetry is near 1, Vzz's sign and axis say little.", "The remaining notes are on the crystal's structure and ground state.", "The magnetic order is undecided, since the lowest states are too close to rank with confidence.", "The gap depends on the order: in r²SCAN+U and on the same k-points, another state, with opposed spins and no net moment, has a gap that is 0.24 eV wider.", "An order of the f orbitals strains the crystal by up to 0.4% and shifts atoms by up to 0.01 Å, which is averaged out in the structure that is given.", "The electrons with a U may settle in several states, and this is the lowest that a search found in this cell."]}, "run_times": {"this_property": ["r²SCAN+U single point with electric field gradients (11 atoms, 192 k-points, spin-polarised): 28 s on 16 vCPUs (Intel Xeon).", "r²SCAN+U single point (11 atoms, 192 k-points, spin-polarised): 56 s on 16 vCPUs (Intel Xeon).", "Together these used 22 vCPU-minutes."]}}